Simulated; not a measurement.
{"formula": "Np2Se5", "space_group": "P4_2/nmc", "property": "a calculation that gave no result", "of": {"calculation": "a slab", "settings": {"faces": 3, "most_electrons": 2100, "hybrid_electrons": 1200, "states": true, "thickness": 12, "hybrid": false}, "face": "(1 0 0)", "cut": "2 of 2"}, "method": {"name": "a slab, for the crystal as relaxed in r²SCAN", "program": "dft"}, "notes": ["The remaining notes are on the crystal's structure and ground state.", "A partly filled 5f shell has several states in r²SCAN, and a calculation can end in one that is up to 0.1 eV per atom above the lowest, with another gap and another ranking of the magnetic orders.", "The ground state's moments on neptunium are the spins alone, without the orbital moments that spin–orbit coupling brings. The real moments on neptunium, and their order, may be quite different, or they may vanish.", "r²SCAN puts the filled 5f levels of neptunium too high and the empty ones too low, which can close a gap, and then makes its magnetic order unreliable.", "r²SCAN can give a metal moments that are too large, or that the real one lacks, and can choose the wrong order."], "caution": "The crystal's structure or ground state is in some doubt; see the notes after the results.", "structure": {"origin_choice": 2, "cell": {"a": 5.489, "c": 10.925}, "sites": [["Np", "4d", 0.25, 0.25, 0.1493], ["Se", "2a", 0.75, 0.25, 0.75], ["Se", "8g", 0.25, 0.508, 0.8969]], "relaxed_in": "r²SCAN", "starting_structure": "a measured one from the Crystallography Open Database"}, "ground_state": {"method": "r²SCAN", "program": "dft", "energy_above_hull_meV_per_atom": 13, "magnetic_order": "ferromagnetic", "kind_of_order_is_decided_in_this_method": false}, "notes_on_the_results": {"notes": ["The slab of (1 0 0) gave no values. A run needed more time or memory than it was given.", "The remaining notes are on the crystal's structure and ground state.", "The magnetic order is undecided, since the states that were compared may fill their orbitals differently."]}, "run_times": {"this_calculation": ["The learned potential PET-OMat, first guess at the structure, which DFT may not use (14 atoms): 10 s on 4 vCPUs (AMD EPYC).", "The learned potential PET-OMat, screening and relaxations of candidate slabs, 3 runs (at most 96 atoms): from 42 s (1 face) to 2.8 min (12 faces) on 16 vCPUs (Intel Xeon), summing to 4.5 min.", "r²SCAN relaxation in a fixed cell, 2 runs (spin-polarised, cell with vacuum): 4.1 min (14 atoms, 49 k-points, 10 steps) and 41 min (42 atoms, 21 k-points, 6 steps) on 16 vCPUs (AMD EPYC).", "r²SCAN relaxation in a fixed cell (28 atoms, 28 k-points, spin-polarised, cell with vacuum, 8 steps): 1.8 h on 32 vCPUs (AMD EPYC).", "r²SCAN single point, 5 runs (spin-polarised): from 91 s (14 atoms, 600 k-points) to 40 min (42 atoms, 50 k-points, cell with vacuum) on 16 vCPUs (AMD EPYC), summing to 52 min.", "r²SCAN single point (28 atoms, 50 k-points, spin-polarised, cell with vacuum): 56 min on 32 vCPUs (Intel Xeon).", "r²SCAN relaxation in a fixed cell, with its SCF unconverged, 3 runs (spin-polarised, cell with vacuum): from 11 min (28 atoms, 28 k-points) to 2.4 h (56 atoms, 14 k-points) on 16 vCPUs, summing to 3.4 h.", "r²SCAN single point, with its SCF unconverged (28 atoms, 50 k-points, spin-polarised, cell with vacuum): 15 min on 16 vCPUs (AMD EPYC).", "r²SCAN relaxation in a fixed cell, out of memory (56 atoms, 14 k-points, spin-polarised, cell with vacuum): 5 s on 32 vCPUs (Intel Xeon).", "Together these used 173 vCPU-hours."]}}